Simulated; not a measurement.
{"formula": "CrIr5P", "space_group": "P4/mmm", "property": "optical response and colour of a metal", "method": {"name": "r²SCAN", "program": "dft", "known_error": "In our tests on 21 metals, its reflectance near 633 nm missed the measured one by 4 percentage points in the median, but by 19 to 28 in copper, TiN and AuAl₂, and in an earlier test by 38 in VN."}, "notes": ["The spectrum is that of independent particles, without local fields or spin–orbit coupling. The free electrons' damping isn't calculated, but taken as 0.1 eV. The transitions between bands are smeared by 0.1 eV, and their lifetimes, which would smooth peaks and dips, are left out.", "A reflectance is a flat surface's at normal incidence, and the colour is that of its mirror reflection in daylight. They and ε are means over polarisations. The film is free-standing and has that mean ε, and the sunlight is AM1.5G. The sphere is far smaller than the wavelength, and a value for a range is a mean over photon energy. The dip is the lowest clear local minimum from 390 to 750 nm, and its place is only rough.", "These are the figures of the magnetic order that is given, and can change much with that order. The plasma energy and colour can be far off if the moments are false.", "The lowest plasmon is taken as the first energy at which ε₁ rises through zero with an ε₂ under 2, or under 5 if that zero is sharp.", "The remaining notes are on the crystal's structure and ground state.", "r²SCAN puts the magnetic metals Cr, Fe and Co too low in energy beside many of their compounds, so one that has been made can seem unstable, most of all where that element is among its competing phases.", "r²SCAN can give a metal moments that are too large, or that the real one lacks, and can choose the wrong order."], "structure": {"cell": {"a": 3.87, "c": 6.56}, "sites": [["Cr", "1a", 0, 0, 0], ["Ir", "1c", 0.5, 0.5, 0], ["Ir", "4i", 0, 0.5, 0.2844], ["P", "1d", 0.5, 0.5, 0.5]], "relaxed_in": "r²SCAN", "starting_structure": "a calculated one from the Alexandria database"}, "values": {"unscreened_plasma_energy_of_free_electrons_eV": 5.14, "least_unscreened_plasma_energy_over_polarisations_eV": 4.83, "polarisation_of_plasmon_and_onset": "none, as they are those of the mean ε", "lowest_plasmon_eV": null, "interband_onset_eV": null, "reflectance_percent": {"450 nm": 58, "550 nm": 56, "633 nm": 63, "650 nm": 64}, "permittivity_at_633_nm": {"ε1": -6.1, "ε2": 29}, "dip_in_reflectance": {"wavelength_nm": 520, "reflectance_percent": 54}, "interband_ε2": {"0.5 eV": 75, "0.75 eV": 65, "1 eV": 57, "1.25 eV": 46, "1.5 eV": 41, "2 eV": 27, "3 eV": 27, "5 eV": 9.1}, "plasmonic_quality_−ε1/ε2_at_633_nm": 0.21, "colour_CIELAB": {"L*": 80, "a*": 6, "b*": 0, "C*": 6}, "sunlight_absorbed_by_an_opaque_piece_percent": 36, "daylight_through_a_10_nm_film_percent": 18, "width_of_hyperbolic_range_eV": 0.0, "absorption_of_a_small_sphere_in_water_um2_per_um3": {"400 to 700 nm": 9.5, "700 to 1350 nm": 3.2}, "mean_interband_ε2_from_800_to_2500_nm": 56}, "ground_state": {"method": "r²SCAN", "program": "dft", "energy_above_hull_meV_per_atom": 83, "magnetic_order": "ferromagnetic"}, "notes_on_the_results": {"notes": ["The free electrons' plasma energy is 5.14 eV (5.3 across c and 4.8 along c). The mean ε₁ first rises through zero at 2.23 eV, but with an ε₂ of 23 that is too damped to count as a plasmon. The mean ε has no plasmon up to 24 eV.", "Up to 8 eV, the mean ε₂ of the transitions between bands has a local peak of 29 at 2.8 eV. It is already over 1 at 0.3 eV, the lowest energy that is looked at, so no onset is given.", "At 633 nm, depending on the polarisation, it reflects 64% across c and 61% along c, a contrast of 4 points by the unrounded values.", "The absorption of a small sphere of it in water has no strong, clear peak between 0.5 and 5 eV, but rises to 55 μm² per μm³ by 5 eV. The sphere's plasmon needs ε₁ near −3.5 and a small ε₂.", "From 2.83 eV to 3.22 eV, ε₁ is negative for one polarisation and positive for another, and that is the widest of several such stretches. But to count as hyperbolic it has to be larger in size than ε₂ in both, and no such range is 0.05 eV wide. Within that stretch it comes nearest at 2.99 eV, where ε is −4.1 + 28i across c and 3.7 + 26i along c."]}, "run_times": {"this_property": ["r²SCAN single point with independent-particle optics (7 atoms, 968 k-points, 484-point k-mesh for the optics, 116 bands, k·p interpolation between the k-points, spin-polarised): 2.1 min on 4 vCPUs (Intel Xeon)."]}}